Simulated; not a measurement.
{"property": "adsorption energy", "adsorbate": "Hf(OtBu)4", "adsorbate_name": "tetrakis(tert-butoxo)hafnium", "adsorbate_formula": "C16H36HfO4", "surface": "bare Mo(110)", "series": ["Adsorption of compounds of Hf on bare Mo(110), changing the ligands", "Adsorption of Hf(OtBu)4 on the close-packed faces of bare metals, changing the metal", "Adsorption of Hf(OtBu)4 on the metals, nitrides and oxides that meet in selective deposition, changing the surface"], "definition": "The energy of the slab with one adsorbate, less those of the relaxed clean slab and the free adsorbate, so that a negative one means binding. It has no zero-point, thermal or spin–orbit term.", "method": "Plane-wave PAW DFT, with a dipole correction and Gaussian smearing of 0.2 eV, extrapolated to none. r²SCAN+rVV10 relaxed the slabs at a cutoff of 570 eV with a shifted 2×2 mesh, and their energies are single points with a shifted 3×3 mesh. rev-vdW-DF2 and vdW-DF2 each relaxed the lowest structure and its references again, with no search of its own (so a looser form may be lower in it) and with the slab scaled to its own lattice, at 510 eV (570 for vdW-DF2). The free adsorbate is in a box, at Γ with 0.01 eV of smearing, relaxed from a conformer that the learned potential OrbMol chose. The DFT code's cutoffs are the middle of a smooth edge, and its single points have its search for lower electronic states. The slab's runs have no spin.", "slab": "The slab was cut from the bulk crystal, with 4 atomic layers. The lowest 2 are held at the bulk's places. Its pattern was then repeated in a wider cell. Its cell has 88 Mo, and one adsorbate on one side, which is 0.65 per nm².", "search": "The learned potential PET-MAD with D3 and another learned potential proposed poses from 240 starts and 48 further moves. DFT took a few steps in 10 trials, and went on to relax 1. The search was for the whole molecule, and didn't look for its reactions, whose products may lie much lower. Starts were put in contact, so a barrier may lie between the gas and a structure here.", "known_errors": "Against 16 measured energies of NH₃ and small organic molecules on Cu, Ag, Au and Pt, r²SCAN+rVV10 failed our check. It missed them by 0.22 eV on average (31% of their mean), always binding too strongly, and changes between like cases by 0.22 eV (42%). The other methods' errors in the energies were 11% in rev-vdW-DF2, 34% in vdW-DF2 and 55% in RPBE (4 cases). None of those adsorbates had Hf. Against the RPA on its own structures, on Cu, Ru, Mo and TiN, r²SCAN+rVV10 bound molecules more strongly by 0.42 eV on average (44%, in 38 cases), and atoms and radicals by 0.45 eV (12%, in 17). rev-vdW-DF2 did so by 21% and 13%. In 70 random cases, two searches that were at least as thorough as this one differed by over 0.05 eV in five (by up to 1.2 eV, or about 50%), and in a sixth only one of them found a minimum with the molecule whole. So a lower structure is missed in a few per cent or more. In 25 cases, 1.3 to 2 times the area moved the energy by 0.02 eV on average (1%), and 0.19 at most. On ten metallic faces two more held layers moved CO's and O's energies by 0.06 eV on average (2%), and by 0.13 at most.", "adsorption_energy_eV": {"r²SCAN+rVV10": -3.23, "rev-vdW-DF2": -2.64, "vdW-DF2": -1.32}, "agreement": "The 3 functionals agree on the sign. They span 1.91 eV, or 59% of r²SCAN+rVV10's value.", "log10_of_the_desorption_rate_per_s": {"about": "Only an estimate, which takes the binding energy for the barrier. Its prefactor of 1e16 per second is assumed, and could be off by two or three powers of ten. Each 0.1 eV of error in the energy is about another, and r²SCAN+rVV10 mostly binds too strongly, so the true rate is probably higher, and may lie outside the range. A reaction may come first.", "150 °C": {"r²SCAN+rVV10": -22, "range_over_the_functionals": [-22, 0]}, "300 °C": {"r²SCAN+rVV10": -12, "range_over_the_functionals": [-12, 4]}}, "in_r²SCAN+rVV10": {"geometry": {"about": "A bond here is a distance within 0.4 Å of the sum of two covalent radii, or 0.3 Å with H.", "binding": "Its Hf is bonded to 1 Mo of the surface; 3 of its O are each bonded to 1 Mo of the surface; 1 of its H is bonded to 1 Mo of the surface.", "bonds_to_the_surface": {"adsorbate Hf (which had bonds to 4 O) to surface Mo": {"ang": [2.78], "bond_index_ICOBI": [0.63]}, "adsorbate O (which had bonds to 1 C and 1 Hf) to surface Mo": {"ang": [2.13, 2.16, 2.21], "bond_index_ICOBI": [0.4, 0.38, 0.35]}, "adsorbate H (which had bonds to 1 C) to surface Mo": {"ang": [2.13], "bond_index_ICOBI": [0.06]}}, "height_of_its_lowest_O_over_the_outermost_Mo_ang": 2.27, "its_most_changed_bonds_free_and_adsorbed_ang": {"Hf–O": [[1.919, 2.175], [1.919, 2.15], [1.919, 2.132], [1.92, 1.94]], "C–O": [[1.41, 1.444], [1.412, 1.444], [1.412, 1.442], [1.412, 1.422]], "C–H": [[1.091, 1.117], [1.091, 1.114], [1.092, 1.112], [1.091, 1.103]]}, "largest_move_in_the_slab_but_for_H_ang": {"Mo": 0.2}, "shortest_distance_to_its_periodic_images_ang": 3.82}, "parts_of_the_energy_eV": {"straining_the_slab": 0.52, "straining_the_adsorbate": 4.13, "between_its_periodic_images_without_the_slab": -0.05, "joining_the_two_in_those_shapes": -7.83}, "rVV10's_term_within_the_whole_eV": -1.9, "bader_charges_e": {"net_on_the_adsorbate's_atoms": -0.76, "at_its_closest_bonds_before_and_after": {"adsorbate Hf (which had bonds to 4 O)": [2.64, 2.16], "adsorbate O (which had bonds to 1 C and 1 Hf)": [-1.27, -1.21], "adsorbate H (which had bonds to 1 C)": [-0.01, -0.06], "surface Mo": [-0.06, -0.27]}}, "dipole_of_the_free_adsorbate_debye": 0.23, "work_function_clean_and_covered_eV": [4.75, 3.12], "d_band_centre_of_the_clean_site_from_the_fermi_level_eV": {"Mo": -0.2}, "structure": {"about": "In Å, from the slab's nearest atom, with z along the outward normal.", "cell_ang": [[12.963, 0.0, 0.0], [-6.1, 11.862, 0.0], [0.0, 0.0, 31.0]], "adsorbate": ["Hf -1.47 1.42 2.29", "C 2.50 3.45 2.81", "C 1.00 3.59 3.07", "C 0.58 5.04 2.86", "C 0.69 3.18 4.51", "O 0.27 2.73 2.18", "H 3.09 3.88 3.63", "H 2.80 2.42 2.67", "H 2.80 4.06 1.93", "H 0.87 5.67 3.71", "H -0.50 5.13 2.72", "H 1.12 5.50 2.01", "H -0.38 3.19 4.68", "H 1.17 3.86 5.21", "H 1.07 2.17 4.71", "C -2.90 4.78 3.94", "C -3.33 3.35 4.25", "C -4.74 3.13 3.70", "C -3.29 3.11 5.76", "O -2.43 2.44 3.63", "H -2.86 4.93 2.86", "H -3.62 5.50 4.35", "H -1.92 4.99 4.37", "H -5.44 3.85 4.13", "H -4.74 3.25 2.62", "H -5.11 2.12 3.93", "H -3.60 2.10 6.01", "H -2.28 3.26 6.14", "H -3.95 3.81 6.28", "C 0.89 -2.26 2.77", "C 0.82 -0.78 3.12", "C 0.10 -0.64 4.46", "C 2.22 -0.20 3.22", "O 0.06 -0.06 2.13", "H 1.14 -2.86 3.65", "H -0.07 -2.63 2.39", "H 1.69 -2.49 2.04", "H -0.81 -1.23 4.47", "H -0.15 0.41 4.67", "H 0.74 -0.99 5.27", "H 2.71 -0.21 2.24", "H 2.19 0.82 3.61", "H 2.84 -0.81 3.88", "C -3.52 -0.40 4.55", "C -3.59 -1.03 3.16", "C -5.05 -0.96 2.70", "C -3.14 -2.48 3.23", "O -2.75 -0.30 2.24", "H -4.08 -1.01 5.26", "H -2.50 -0.30 4.91", "H -3.96 0.59 4.53", "H -5.74 -1.27 3.49", "H -5.23 -1.72 1.90", "H -5.32 0.05 2.39", "H -3.78 -3.06 3.90", "H -2.10 -2.57 3.57", "H -3.20 -2.96 2.24"], "nearest_atoms_of_the_slab": ["Mo 0.00 0.00 0.00", "Mo -5.40 -1.03 -0.11", "Mo 0.28 2.74 0.02", "Mo 0.70 5.45 -0.14", "Mo 2.99 3.29 -0.12", "Mo -2.74 -0.43 0.04", "Mo 2.26 -2.14 -0.18", "Mo -3.11 -3.20 -0.15", "Mo 2.65 0.59 -0.18", "Mo -0.45 -2.69 -0.18", "Mo -2.37 2.23 -0.21", "Mo 3.39 6.00 -0.18", "Mo -5.79 -3.73 -0.19", "Mo -4.63 4.35 -0.18", "Mo -5.02 1.70 -0.17", "Mo -1.99 4.90 -0.17", "Mo 1.85 -4.83 -0.17", "Mo -8.06 -1.58 -0.17", "Mo 5.65 3.83 -0.17", "Mo -7.68 1.13 -0.16", "Mo -0.82 -5.36 -0.15"]}}, "as_the_other_functionals_relaxed_it": {"rev-vdW-DF2": {"lattice_longer_by_percent": 0.1, "bond_from_its_Hf_to_Mo_ang": 2.79}, "vdW-DF2": {"lattice_longer_by_percent": 2.7, "binding": "Its Hf is bonded to 1 Mo of the surface; 3 of its O are each bonded to 1 Mo of the surface.", "bond_from_its_Hf_to_Mo_ang": 2.88}}, "orbital_levels_from_the_vacuum_eV": {"about": "An empty level within 1.2 eV of the vacuum is left out.", "r²SCAN+rVV10": {"free_adsorbate": {"highest_filled": -6.15}}}, "runs_below": "They are those on the slab with its adsorbate, and any that ran out of memory. The references' had like inputs, and are left out with their warnings. The first steps were stopped after six on purpose, which the DFT code can call a failure.", "run_times": ["relaxations with a learned potential, and not DFT (145 atoms): 48 s on one shared H100.", "search for poses with the learned potential PET-MAD-S 1.6.0 and D3 (145 atoms): 2,254 s on 16 vCPUs (AMD EPYC).", "run in the DFT code that needed more memory, 6 runs: 52 to 221 s each on 8 vCPUs (AMD EPYC).", "r²SCAN+rVV10 first steps from several poses in the DFT code, 3 runs (145 atoms): 588 to 1,237 s each on 16 vCPUs (AMD EPYC).", "r²SCAN+rVV10 relaxation (145 atoms): 844 s on 16 vCPUs (AMD EPYC).", "run in the DFT code that needed more memory: 663 s on 16 vCPUs (AMD EPYC).", "r²SCAN+rVV10 single point (145 atoms): 512 s on 32 vCPUs (AMD EPYC).", "rev-vdW-DF2 relaxation (145 atoms): 2,047 s on 8 vCPUs (AMD EPYC).", "rev-vdW-DF2 single point (145 atoms): 211 s on 16 vCPUs (AMD EPYC).", "vdW-DF2 relaxation (145 atoms): 675 s on 16 vCPUs (AMD EPYC).", "vdW-DF2 single point (145 atoms): 247 s on 16 vCPUs (Intel Xeon)."]}